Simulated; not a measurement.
{"formula": "BaPd2As", "space_group": "I4_1/amd", "property": "optical response and colour of a metal", "method": {"name": "r²SCAN+rVV10", "program": "dft", "known_error": "In our tests on 21 metals, its reflectance near 633 nm missed the measured one by 4 percentage points in the median, but by 19 to 28 in copper, TiN and AuAl₂, and in an earlier test by 38 in VN."}, "notes": ["The spectrum is that of independent particles, without local fields or spin–orbit coupling. The free electrons' damping isn't calculated, but taken as 0.1 eV. The transitions between bands are smeared by 0.1 eV, and their lifetimes, which would smooth peaks and dips, are left out.", "A reflectance is a flat surface's at normal incidence, and the colour is that of its mirror reflection in daylight. They and ε are means over polarisations. The film is free-standing and has that mean ε, and the sunlight is AM1.5G. The sphere is far smaller than the wavelength, and a value for a range is a mean over photon energy. The dip is the lowest clear local minimum from 390 to 750 nm, and its place is only rough.", "The lowest plasmon is taken as the first energy at which ε₁ rises through zero with an ε₂ under 2, or under 5 if that zero is sharp. The strongest peak of energy loss can lie far higher. Over 8 eV ε₁ often grazes zero, so the plasmon can be many eV wide, and another zero could have counted. Its energy hasn't been tested against measurement."], "values": {"unscreened_plasma_energy_of_free_electrons_eV": 2.77, "least_unscreened_plasma_energy_over_polarisations_eV": 2.07, "polarisation_of_plasmon_and_onset": "across c", "lowest_plasmon_eV": 9.39, "interband_onset_eV": null, "reflectance_percent": {"450 nm": 38, "550 nm": 39, "633 nm": 39, "650 nm": 38}, "permittivity_at_633_nm": {"ε1": 0.76, "ε2": 11}, "dip_in_reflectance": {"wavelength_nm": 500, "reflectance_percent": 34}, "interband_ε2": {"0.5 eV": 24, "0.75 eV": 13, "1 eV": 8.3, "1.25 eV": 9.3, "1.5 eV": 17, "2 eV": 11, "3 eV": 7.5, "5 eV": 5.7}, "colour_CIELAB": {"L*": 68, "a*": 2, "b*": 2, "C*": 3}, "sunlight_absorbed_by_an_opaque_piece_percent": 58, "daylight_through_a_10_nm_film_percent": 44, "width_of_hyperbolic_range_eV": 0.17, "absorption_of_a_small_sphere_in_water_um2_per_um3": {"400 to 700 nm": 17, "700 to 1350 nm": 11}, "mean_interband_ε2_from_800_to_2500_nm": 13}, "structure": {"origin_choice": 2, "cell": {"a": 5.139, "c": 16.337}, "sites": [["Ba", "4a", 0, 0.75, 0.125], ["Pd", "8d", 0, 0, 0.5], ["As", "4b", 0, 0.25, 0.375]], "relaxed_in": "r²SCAN+rVV10", "starting_structure": "a calculated one from the Alexandria database"}, "ground_state": {"method": "r²SCAN+rVV10", "program": "dft", "energy_above_hull_meV_per_atom": 134, "magnetic_order": "none"}, "notes_on_the_results": {"notes": ["The free electrons' plasma energy is 2.77 eV (3.1 across c and 2.1 along c). The plasmon is given for light polarised across c, where the crystal conducts best. That polarisation's ε₁ first rises through zero at 1.26 eV, but with an ε₂ of 4.1 that is too damped to count as a plasmon. With such a loss a zero counts only if its width is under a fifth of its energy, and this one's width is 0.55 eV. The lowest zero that is sharp, or has little loss, is the plasmon at 9.39 eV.", "Up to 8 eV, the mean ε₂ of the transitions between bands has a local peak of 18 at 1.6 eV. For light polarised across c, the ε₂ of the transitions between bands is already over 1 at 0.3 eV, the lowest energy that is looked at, so no onset is given. A clear window, in which it stays under 1 just above the plasmon, is looked for only where the plasmon lies under 5 eV.", "At 633 nm, by axis, ε is 5.9 + 5.3i across c and −9.6 + 24i along c. Depending on the polarisation, it reflects 26% across c and 65% along c, a contrast of 39 points.", "Between 0.5 and 5 eV, a small sphere of it in water absorbs with its most prominent peak at 1.12 eV, where its cross-section for each volume is 17 μm² per μm³ and ε is −2.4 + 4.7i for the polarisation that absorbs most. By 5 eV that cross-section has risen further, to 58. The sphere's plasmon needs ε₁ near −3.5 and a small ε₂.", "From 0.83 eV to 1.00 eV the crystal is hyperbolic: ε₁ is negative for one polarisation and positive for another, and in both larger in size than ε₂. The loss matters least at 0.94 eV, where ε is −7.7 + 6.2i across c and 19 + 15i along c. Its lower end is set by the positive ε₁, and just beyond it ε is 15 + 15i along c. Its upper end is set by the negative ε₁, and just beyond it ε is −5.3 + 5.4i across c."]}, "run_times": {"this_property": ["r²SCAN+rVV10 single point with independent-particle optics (8 atoms, 288 k-points, 144-point k-mesh for the optics, 152 bands, k·p interpolation between the k-points): 41 s on 4 vCPUs (AMD EPYC)."]}}